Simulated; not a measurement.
{"formula": "CaMoO4", "space_group": "I4_1/amd", "property": "electronic permittivity and Born charges", "method": {"name": "HSE06 perturbation theory, with the ions held, on the structure from r²SCAN", "program": "dft", "known_error": "In our tests of HSE06 on 19 crystals without moments, the electronic permittivity was typically 2% from the measured one, and at worst 35% too low."}, "notes": ["The indices and the reflectance, at normal incidence, hold well below the gap and above the vibrations, and the polarisability is by Clausius and Mossotti's relation. A single permittivity is a mean over directions, and the single index and the reflectance follow from the mean electronic permittivity. The principal indices are listed lowest first, and the birefringence is their spread.", "Tensors have x along a and y in the plane of a and b, and a Born tensor is that of the atom at its site's listed position, with a row for each direction of the field.", "The structure's stability wasn't tested in HSE06.", "The remaining notes are on the crystal's structure and ground state.", "In a wide-gap oxide of Ti, V, Nb, Ta, Mo or W, the gap in r²SCAN is typically 0 to 15% below the measured edge of absorption, by our tests."], "caution": "The crystal's structure or ground state is in some doubt; see the notes after the results.", "structure": {"origin_choice": 2, "cell": {"a": 7.358, "c": 6.599}, "sites": [["Ca", "4a", 0, 0.75, 0.125], ["Mo", "4b", 0, 0.25, 0.375], ["O", "16h", 0, 0.0615, 0.2095]], "relaxed_in": "r²SCAN", "starting_structure": "a guess, made by putting other elements into another crystal's structure, and relaxing or resizing it with learned potentials"}, "values": {"electronic_permittivity": 3.1, "refractive_index": 1.76, "principal_refractive_indices": [1.735, 1.735, 1.814], "birefringence": 0.079, "reflectance_below_the_gap": 0.076, "electronic_polarisability_Å3_per_formula_unit": 8.79, "electronic_permittivity_tensor": [[3.01, 0, 0], [0, 3.01, 0], [0, 0, 3.29]], "born_charges_e": [{"site": "Ca", "mean": 2.83, "tensor": [[2.68, 0, 0], [0, 2.68, 0], [0, 0, 3.13]]}, {"site": "Mo", "mean": 3.87, "tensor": [[3.73, 0, 0], [0, 3.73, 0], [0, 0, 4.15]]}, {"site": "O", "mean": -1.68, "tensor": [[-0.77, 0, 0], [0, -2.44, -1.05], [0, -1.02, -1.82]]}]}, "measured": ["Measured on CaMoO4 (powellite, tetragonal, I41/a): refractive index 1.974 (at 589 nm).", "Measured on CaMoO4 (powellite, I41/a): size of the birefringence 0.011 (at 589 nm)."], "ground_state": {"method": "r²SCAN", "program": "dft", "energy_above_hull_meV_per_atom": 43, "magnetic_order": "none"}, "notes_on_the_results": {"notes": ["The remaining notes are on the crystal's structure and ground state.", "The crystal lies 43 meV per atom above another structure of this formula, a measured one (COD 1570754) in space group I4_1/a."]}, "run_times": {"this_property": ["HSE06 single point (12 atoms, 3×3×3 k-mesh): 12 s on 16 vCPUs (Intel Xeon).", "HSE06 DFPT permittivity and Born charges with their ground state (12 atoms, 3×3×3 k-mesh, further k-points of its own for the field's response): 52 s on 16 vCPUs (Intel Xeon).", "Together these used 17 vCPU-minutes."]}}